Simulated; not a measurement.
{"material": "amorphous SiO₂/largely crystalline HfO₂ with an oxide layer of 75% Ge and 25% Y", "family": "dipole layers between amorphous silica and largely crystalline hafnia", "design": {"dopant": "Ge", "codopant": "Y", "share": 25}, "added_cations_1e14_per_cm2": {"Ge": 5.44, "Y": 1.81}, "method": "Learned potentials made this structure. NEP89 quenched the two films, and PET-MAD relaxed them, and then, with every mass set to 25 u, melted the middle of the stack at 5000 K, held it at 3200 K for 4.5 ps, cooled it to 1400 K in 9 ps and then to 100 K, and relaxed it. r²SCAN at 500 eV (PAW, Γ point, dipole correction) then relaxed it for up to 12 steps, towards 0.12 eV/Å. Atoms tagged 0 stayed where the potentials put them, and those tagged 2 moved as one body. The undoped stacks' and crystalline oxides' values were calculated beforehand in the DFT code, with the same PAW files. A threshold shift is the vacuum step of a blank, which is the same stack with a layer of HfO₂, less this stack's.", "check_against_measurements": "This method missed its check: for six elements, differences between mean shifts were 0.32 V off, where 0.25 was allowed and predicting no change gives 0.44. That supports a large change's direction, and not its size. The other quantities are unchecked. No measured shift was compared for Ge. Measured with Y alone, in other stacks: −0.14 V for 0.1 nm of its oxide, and −0.22 V for 0.7 nm (Zheng et al., IEEE Transactions on Electron Devices, 2022).", "limits": "There is no silicon channel, gate metal or fixed charge, and the layer was put at the interface by hand. The potentials have no explicit long-range electrostatics. PET-MAD's energies favour large dipoles more than r²SCAN's do, so it probably exaggerates differences between layers. The slab's free faces can set its gap. The melt's height is fixed by an assumed volume for each oxide, which the added thickness mostly repeats.", "note": "This is one small glass. Its step scatters from glass to glass by 0.6 to 1.2 V, depending on the layer, so only the mean of many is a prediction. A state's shares are as the DFT code divides it among the atoms, and another division would give other shares.", "zero_of_the_shifts": "The blank only adds HfO₂ to HfO₂, which should shift nothing, yet its vacuum step lies 0.26 ± 0.05 V from that of the stack with no layer, for an unknown cause. So the zero of these shifts is unsure by about that much, and those from the blank were mostly more negative than the measured ones. This layer's mean shift is negative from the blank and positive from the stack with no layer, so the calculation doesn't show which way it moves a threshold.", "threshold_shift_of_all_cells_V": {"mean": -0.084, "standard_error": 0.071, "cells": 126, "mean_from_the_stack_with_no_layer": 0.177}, "r2SCAN": {"vacuum_step_hafnia_less_silica_eV": -0.237, "slab_gap_eV": 3.993, "highest_filled_state_shares": {"Si": 0.0, "O": 0.96, "Hf": 0.04, "Ge": 0.0, "Y": 0.0}, "lowest_empty_state_shares": {"Si": 0.09, "O": 0.63, "Hf": 0.12, "Ge": 0.14, "Y": 0.02}, "threshold_shift_V": -1.905, "largest_force_left_eV_per_angstrom": 0.061, "dopants": {"Ge": {"effective_coordination_number": 4.06, "oxygen_bond_angstrom": 1.758, "share_of_its_oxygens_on_Si": 0.43, "share_of_its_oxygens_on_Hf": 0.52}, "Y": {"effective_coordination_number": 3.97, "oxygen_bond_angstrom": 2.211, "share_of_its_oxygens_on_Si": 0.11, "share_of_its_oxygens_on_Hf": 0.89}}, "Si_O_Si_bridges": 40, "oxygens_on_one_Si": 16, "O_O_bonds": 0}, "structure_from_the_learned_potentials": {"cell_angstrom": [10.5, 10.5, 29.0], "elements": "Si Si O O O Si O Si Si O O Si O O Si O O O O O O Si O O Si Si Si Si O O O Si O O O O Si O Si O O O O O Si O O O Si O O Si O Si O O Si O O O Si O Si O O O O O Si O Si O Hf O Hf O O O O O O O O O Hf Hf Hf Hf O O O O O O O Hf Hf Hf O O O O O Hf Hf O O O O Hf O Hf O O O Hf O Hf Hf O Hf O O Hf O O O O Hf Hf Hf O Hf O O O O O Hf O Hf O O O O Ge O O Y Ge O O Y Ge Ge O O O O O O Ge O O O O Ge", "tags": "11010011101110000100101101000010011000100000001101111100010111110011101111111111112121212122211211222122222122221212212212121221212111212111122211111111111111111111111", "positions_angstrom": [[5.173, 4.026, 15.254], [5.748, 7.571, 9.535], [6.332, 1.3, 5.226], [4.37, 4.576, 10.976], [5.314, 8.679, 8.433], [4.929, 1.329, 6.079], [6.409, 2.93, 10.976], [7.653, 3.909, 10.547], [1.753, 9.632, 10.886], [9.841, 3.925, 6.953], [8.891, 3.319, 11.415], [8.66, 3.042, 12.993], [3.982, 1.893, 11.985], [1.359, 10.039, 5.472], [8.41, 9.022, 7.42], [3.289, 8.158, 5.653], [5.456, 6.79, 6.449], [7.34, 5.399, 11.182], [3.045, 9.826, 7.665], [9.927, 9.384, 6.991], [4.346, 7.142, 10.227], [8.284, 3.799, 7.414], [2.826, 2.826, 9.863], [0.442, 9.467, 11.762], [10.483, 0.13, 6.118], [7.621, 3.156, 16.945], [7.74, 1.018, 6.0], [6.879, 6.454, 7.144], [4.402, 2.863, 6.16], [0.426, 1.409, 6.988], [1.606, 0.468, 9.937], [3.821, 6.833, 6.432], [3.861, 0.31, 5.389], [3.576, 9.045, 17.542], [0.886, 2.197, 11.622], [8.003, 7.577, 6.815], [0.567, 2.962, 7.379], [3.082, 6.84, 7.91], [1.404, 2.086, 10.102], [7.867, 2.301, 6.987], [8.279, 9.181, 9.012], [9.19, 0.723, 5.246], [6.716, 6.516, 8.763], [3.444, 5.372, 5.805], [4.472, 10.071, 8.439], [1.948, 3.514, 6.805], [6.99, 7.15, 13.501], [3.122, 9.814, 11.879], [2.856, 9.693, 6.035], [6.292, 3.099, 15.986], [9.048, 7.722, 11.272], [2.858, 7.025, 9.49], [6.562, 8.238, 10.768], [1.183, 2.977, 13.009], [8.104, 3.951, 9.006], [0.556, 2.949, 8.997], [3.469, 4.04, 6.755], [2.025, 8.329, 9.93], [7.447, 10.14, 6.782], [1.277, 5.254, 14.87], [7.216, 0.231, 12.78], [5.638, 10.46, 12.283], [3.329, 4.346, 9.756], [7.505, 4.233, 18.137], [3.98, 4.497, 8.26], [5.157, 0.792, 7.613], [2.26, 5.582, 9.931], [8.088, 10.209, 11.507], [4.292, 0.405, 11.498], [7.414, 4.981, 6.719], [8.097, 8.86, 10.606], [7.926, 4.348, 13.698], [6.899, 8.604, 18.699], [3.752, 6.395, 13.399], [7.832, 5.161, 19.84], [9.557, 4.074, 20.081], [5.843, 10.451, 18.944], [9.272, 8.887, 16.632], [5.576, 5.567, 15.542], [4.047, 1.415, 17.596], [8.389, 9.812, 19.239], [6.764, 9.216, 16.768], [2.492, 9.474, 23.766], [1.27, 0.528, 16.553], [2.49, 2.79, 22.24], [9.762, 5.034, 15.195], [5.989, 8.039, 22.246], [7.521, 1.121, 19.512], [4.24, 6.636, 21.76], [5.844, 7.924, 20.195], [9.491, 9.47, 23.771], [7.739, 9.158, 21.953], [2.489, 1.414, 23.713], [9.846, 1.553, 19.325], [4.048, 0.502, 15.188], [4.242, 0.125, 23.338], [0.649, 2.998, 19.394], [2.656, 1.703, 15.956], [2.49, 6.664, 23.715], [0.74, 9.157, 21.95], [0.743, 6.637, 21.759], [8.401, 6.964, 18.932], [0.74, 3.908, 21.947], [5.99, 2.791, 22.24], [7.741, 0.123, 23.339], [2.488, 4.222, 23.767], [7.738, 6.638, 21.76], [0.733, 8.67, 18.383], [4.239, 1.386, 21.756], [7.74, 5.374, 23.339], [0.742, 1.386, 21.754], [9.49, 2.79, 22.24], [7.807, 1.653, 17.587], [5.991, 4.219, 23.769], [5.918, 5.13, 20.176], [4.24, 5.374, 23.341], [7.741, 1.386, 21.756], [2.268, 4.934, 16.954], [0.741, 5.373, 23.338], [9.49, 6.661, 23.713], [7.96, 8.382, 15.142], [4.24, 3.908, 21.952], [8.96, 3.482, 16.096], [9.49, 8.04, 22.244], [2.543, 2.69, 20.102], [4.243, 9.16, 21.949], [9.49, 1.41, 23.709], [5.955, 2.299, 20.091], [2.491, 8.04, 22.243], [4.465, 6.351, 19.66], [0.741, 0.125, 23.336], [1.888, 4.354, 12.496], [4.077, 1.404, 19.599], [2.829, 7.744, 20.01], [5.99, 9.468, 23.774], [3.036, 6.644, 16.292], [9.491, 4.22, 23.767], [5.45, 7.033, 17.892], [4.921, 10.194, 16.72], [5.029, 8.322, 15.26], [9.887, 7.298, 17.633], [5.991, 1.408, 23.707], [7.741, 3.908, 21.95], [5.987, 6.659, 23.715], [4.459, 0.16, 9.925], [4.723, 6.925, 16.284], [1.957, 2.22, 14.152], [7.782, 1.702, 13.193], [10.055, 0.157, 17.629], [7.953, 5.921, 12.741], [0.298, 5.615, 17.145], [7.119, 9.876, 14.11], [4.966, 8.073, 13.127], [10.288, 7.989, 12.599], [4.995, 3.317, 11.982], [2.647, 0.005, 19.682], [1.387, 7.257, 12.665], [9.54, 8.683, 13.987], [10.147, 3.208, 13.659], [5.202, 3.72, 13.64], [9.622, 6.134, 13.239], [2.12, 5.847, 13.408], [3.669, 3.735, 15.877], [3.157, 5.207, 18.667], [8.693, 6.543, 15.926], [1.386, 3.122, 17.545], [2.425, 8.998, 18.869]]}, "structure_after_r2SCAN": {"cell_angstrom": [10.5, 10.5, 29.0], "elements": "Si Si O O O Si O Si Si O O Si O O Si O O O O O O Si O O Si Si Si Si O O O Si O O O O Si O Si O O O O O Si O O O Si O O Si O Si O O Si O O O Si O Si O O O O O Si O Si O Hf O Hf O O O O O O O O O Hf Hf Hf Hf O O O O O O O Hf Hf Hf O O O O O Hf Hf O O O O Hf O Hf O O O Hf O Hf Hf O Hf O O Hf O O O O Hf Hf Hf O Hf O O O O O Hf O Hf O O O O Ge O O Y Ge O O Y Ge Ge O O O O O O Ge O O O O Ge", "tags": "11010011101110000100101101000010011000100000001101111100010111110011101111111111112121212122211211222122222122221212212212121221212111212111122211111111111111111111111", "positions_angstrom": [[5.344, 3.8, 15.212], [5.762, 7.575, 9.535], [6.332, 1.3, 5.226], [4.445, 4.517, 10.932], [5.314, 8.679, 8.433], [4.929, 1.329, 6.079], [6.448, 2.839, 10.93], [7.675, 3.85, 10.543], [1.798, 9.615, 10.841], [9.841, 3.925, 6.953], [8.927, 3.254, 11.376], [8.749, 2.973, 12.96], [3.987, 1.858, 11.942], [1.359, 10.039, 5.472], [8.41, 9.022, 7.42], [3.289, 8.158, 5.653], [5.456, 6.79, 6.449], [7.357, 5.329, 11.188], [3.045, 9.826, 7.665], [9.927, 9.384, 6.991], [4.373, 7.118, 10.224], [8.284, 3.799, 7.414], [2.846, 2.793, 9.813], [0.492, 9.395, 11.699], [10.483, 0.13, 6.118], [7.852, 2.861, 16.825], [7.74, 1.018, 6.0], [6.879, 6.454, 7.144], [4.402, 2.863, 6.16], [0.426, 1.409, 6.988], [1.641, 0.434, 9.864], [3.821, 6.833, 6.432], [3.861, 0.31, 5.389], [3.719, 8.77, 17.427], [0.935, 2.091, 11.585], [8.003, 7.577, 6.815], [0.567, 2.962, 7.379], [3.082, 6.84, 7.91], [1.43, 2.045, 10.06], [7.867, 2.301, 6.987], [8.279, 9.181, 9.012], [9.19, 0.723, 5.246], [6.716, 6.516, 8.763], [3.444, 5.372, 5.805], [4.472, 10.071, 8.439], [1.948, 3.514, 6.805], [7.113, 7.095, 13.482], [3.151, 9.789, 11.843], [2.856, 9.693, 6.035], [6.469, 2.858, 15.926], [9.108, 7.671, 11.194], [2.887, 7.0, 9.494], [6.592, 8.211, 10.774], [1.29, 2.88, 12.955], [8.104, 3.951, 9.006], [0.556, 2.949, 8.997], [3.469, 4.04, 6.755], [2.077, 8.323, 9.878], [7.447, 10.14, 6.782], [1.418, 5.116, 14.699], [7.278, 0.178, 12.778], [5.695, 10.456, 12.273], [3.351, 4.314, 9.759], [7.75, 3.806, 18.12], [3.98, 4.497, 8.26], [5.157, 0.792, 7.613], [2.296, 5.558, 9.942], [8.141, 10.162, 11.499], [4.333, 0.368, 11.501], [7.414, 4.981, 6.719], [8.139, 8.82, 10.6], [8.027, 4.281, 13.67], [7.033, 8.405, 18.616], [3.876, 6.298, 13.262], [8.047, 4.992, 19.677], [9.982, 4.405, 19.763], [5.981, 10.203, 18.8], [9.487, 8.82, 16.596], [5.734, 5.347, 15.46], [4.174, 1.142, 17.459], [8.553, 9.626, 19.157], [6.896, 8.946, 16.666], [2.701, 8.985, 23.627], [1.419, 0.294, 16.517], [2.699, 2.301, 22.102], [9.91, 4.931, 15.097], [6.198, 7.55, 22.108], [7.714, 0.935, 19.385], [4.449, 6.146, 21.622], [6.05, 7.549, 20.069], [9.7, 8.981, 23.632], [7.948, 8.668, 21.815], [2.698, 0.925, 23.574], [9.859, 1.667, 19.502], [4.123, 0.243, 15.047], [4.451, -0.364, 23.199], [0.842, 3.026, 19.351], [2.783, 1.458, 15.862], [2.699, 6.175, 23.577], [0.949, 8.668, 21.812], [0.952, 6.148, 21.621], [8.525, 6.798, 18.765], [0.949, 3.418, 21.809], [6.199, 2.302, 22.102], [7.95, -0.366, 23.2], [2.697, 3.733, 23.628], [7.948, 6.148, 21.621], [0.905, 8.423, 18.356], [4.448, 0.897, 21.618], [7.95, 4.885, 23.201], [0.952, 0.896, 21.616], [9.699, 2.301, 22.102], [8.121, 1.337, 17.396], [6.2, 3.73, 23.631], [6.111, 4.79, 19.97], [4.449, 4.885, 23.203], [7.95, 0.897, 21.617], [2.396, 4.697, 16.809], [0.95, 4.884, 23.2], [9.7, 6.172, 23.575], [8.178, 8.322, 15.098], [4.45, 3.419, 21.814], [9.117, 3.343, 15.949], [9.699, 7.551, 22.106], [2.72, 2.376, 19.971], [4.452, 8.671, 21.81], [9.699, 0.921, 23.57], [6.12, 1.99, 19.98], [2.7, 7.551, 22.105], [4.655, 5.985, 19.514], [0.95, -0.364, 23.198], [2.055, 4.205, 12.387], [4.248, 1.096, 19.465], [3.026, 7.387, 19.884], [6.199, 8.979, 23.636], [3.183, 6.391, 16.177], [9.7, 3.731, 23.629], [5.589, 6.789, 17.78], [5.038, 9.926, 16.575], [5.084, 8.13, 15.178], [10.045, 7.143, 17.514], [6.2, 0.919, 23.569], [7.95, 3.419, 21.812], [6.196, 6.17, 23.577], [4.502, 0.143, 9.923], [4.862, 6.703, 16.18], [2.015, 2.099, 14.113], [7.885, 1.632, 13.192], [10.314, -0.007, 17.757], [8.03, 5.844, 12.722], [0.445, 5.48, 16.942], [7.191, 9.774, 14.076], [5.085, 7.995, 13.068], [10.39, 7.879, 12.504], [5.044, 3.244, 11.936], [2.829, -0.308, 19.58], [1.487, 7.126, 12.496], [9.719, 8.614, 13.91], [10.254, 3.164, 13.569], [5.356, 3.534, 13.593], [9.724, 6.059, 13.128], [2.251, 5.738, 13.257], [3.838, 3.492, 15.81], [3.242, 4.913, 18.543], [8.849, 6.469, 15.817], [1.46, 2.932, 17.456], [2.622, 8.678, 18.791]]}, "run_times": ["melt and quench of 2 cells with the learned potential PET-MAD, 64 runs (167 atoms): 2,322 to 6,673 s each on 4 vCPUs (AMD EPYC, Intel Xeon).", "r²SCAN relaxation, 127 runs (167 atoms): 107 to 737 s each on 16 vCPUs (AMD EPYC, Intel Xeon).", "HSE06 single point, 4 runs (167 atoms): 471 to 529 s each on 16 vCPUs (AMD EPYC)."]}